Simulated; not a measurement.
{"formula": "C22H18Cl4O4", "space_group": "C2/m", "property": "spin–orbit splittings at the band edges", "method": {"name": "r²SCAN with spin–orbit coupling", "program": "dft", "known_error": "In our tests on 11 semiconductors with no atom heavier than tellurium, r²SCAN's split-off energies were typically 5% under the measured ones (in Carrier and Wei, arXiv:cond-mat/0403409), while its gaps are usually too narrow, and its spin splittings have had only one test against measurement (Sakano et al., arXiv:1205.3005)."}, "notes": ["The bands, and so the gap, were made self-consistent with spin–orbit coupling, with no atom moved.", "The crystal has an inversion, which with time reversal keeps every level twofold, so no band's spins are split.", "Coordinates of k are in the reciprocal axes of the conventional cell."], "caution": "The crystal's structure or ground state is in some doubt; see the notes after the results.", "structure": {"cell": {"a": 19.37, "b": 6.192, "c": 8.761, "beta": 109.84}, "sites": [["C", "4i", 0.0267, 0, 0.3674], ["C", "4i", 0.0471, 0, 0.6639], ["C", "4i", 0.0792, 0, 0.5343], ["C", "4i", 0.2803, 0, 0.129], ["C", "4i", 0.3091, 0, 0.4296], ["C", "4i", 0.3301, 0, 0.7298], ["C", "4i", 0.3347, 0, 0.297], ["C", "4i", 0.3582, 0, 0.5904], ["C", "4i", 0.4092, 0, 0.3268], ["C", "4i", 0.4325, 0, 0.6142], ["C", "4i", 0.4607, 0, 0.4855], ["H", "4i", 0.2163, 0, 0.479], ["H", "4i", 0.3076, 0, 0.0388], ["H", "4i", 0.3758, 0, 0.8445], ["H", "4i", 0.4273, 0, 0.2229], ["H", "4i", 0.4695, 0, 0.7386], ["H", "8j", 0.2036, 0.3575, 0.2734], ["H", "8j", 0.2553, 0.3584, 0.8912], ["O", "4i", 0.1463, 0, 0.5661], ["O", "4i", 0.2361, 0, 0.3898], ["Cl", "4i", 0.0628, 0, 0.2147], ["Cl", "4i", 0.1086, 0, 0.8576]], "relaxed_in": "r²SCAN+rVV10", "starting_structure": "a measured one from the Crystallography Open Database"}, "values": {"r²SCAN_gap_without_the_coupling_eV": 0.4, "r²SCAN_gap_with_the_coupling_eV": 0.39, "valence_top_at": "near k = (0.04, 0.46, −0.5)", "conduction_bottom_at": "zone-boundary point k = (0.5, 0.5, 0)", "valence_spin_splitting_meV": 0, "valence_spin_splitting_coefficient_α_eV_Å": 0, "conduction_spin_splitting_meV": 0, "conduction_spin_splitting_coefficient_α_eV_Å": 0}, "ground_state": {"method": "r²SCAN+rVV10", "program": "dft", "energy_above_hull_meV_per_atom": 230, "magnetic_order": "none"}, "notes_on_the_results": {"notes": ["Without the coupling, neither edge is a threefold level that lies clear of the other bands, so no split-off energy is given.", "The remaining notes are on the crystal's structure and ground state.", "In r²SCAN+rVV10, a gap as narrow as this crystal's is often half the real one, or less."]}, "run_times": {"this_property": ["r²SCAN single point, 2 runs (48 atoms): 3 s (24 k-points) and 18 s (100 k-points) on 16 vCPUs.", "r²SCAN single point with band energies, 2 runs (48 atoms, 48 k-points): 18 s (bands at 105 k-points) and 20 s (bands at 43 k-points) on 16 vCPUs (Intel Xeon).", "r²SCAN+SOC single point with band energies (48 atoms, 36 k-points, with a search for the band edges over many further k-points): 17 s on 16 vCPUs (AMD EPYC).", "Together these used 20 vCPU-minutes."]}}